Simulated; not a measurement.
{"formula": "Mn3Pd4Cu", "space_group": "Fmmm", "property": "plasma frequency and Fermi velocity", "method": {"name": "r²SCAN", "program": "The DFT code and BoltzTraP2 26.3.1", "known_error": "In our tests on 28 metals, its plasma frequencies missed the measured ones by 13% in the median and were mostly too high, most of all in the magnets Fe and FeSn, at 1.7 and 2.6 times the measured."}, "notes": ["BoltzTraP2 interpolated the bands from 406 irreducible k-points. The sums over the Fermi surface are at 300 K, without spin–orbit coupling. The plasma frequency is Drude's, unscreened. All electrons are taken to have one mean free path λ, which isn't calculated. Correlations that make electrons heavier are left out.", "These are the figures of the magnetic order that is given, and can change much with that order.", "The remaining notes are on the crystal's structure and ground state.", "r²SCAN can give a metal moments that are too large, or that the real one lacks, and can choose the wrong order.", "r²SCAN's large moments on Mn made several metals' volumes over 5% too large in our tests."], "caution": "The crystal's structure or ground state is in some doubt; see the notes after the results.", "structure": {"cell": {"a": 5.676, "b": 7.153, "c": 11.329}, "sites": [["Mn", "4a", 0, 0, 0], ["Mn", "8i", 0, 0, 0.2545], ["Pd", "16j", 0.25, 0.25, 0.1242], ["Cu", "4b", 0, 0, 0.5]], "relaxed_in": "r²SCAN", "starting_structure": "a calculated one from the Alexandria database"}, "values": {"plasma_frequency_eV": 3.76, "rms_fermi_velocity_1e5_m_per_s": 5.82, "resistivity_times_mean_free_path_1e-16_ohm_m2": 21.6, "lowest_plasma_frequency_eV": 3.63, "highest_plasma_frequency_eV": 3.99, "resistivity_times_mean_free_path_along_best_axis_1e-16_ohm_m2": 20.1, "resistivity_times_mean_free_path_along_worst_axis_1e-16_ohm_m2": 23.3}, "ground_state": {"method": "r²SCAN", "program": "dft", "energy_above_hull_meV_per_atom": 0, "magnetic_order": "antiferromagnetic"}, "notes_on_the_results": {"notes": ["The plasma frequency is 3.99 eV along a, 3.66 along c and 3.63 along b, with a root mean square of 3.76. On their own k-mesh, these sums have 0.23 states per eV and atom at the Fermi level.", "The resistivity times λ is 20.1 × 10⁻¹⁶ Ω m² along a, 21.7 along b and 23.3 along c, with a harmonic mean of 21.6.", "The remaining notes are on the crystal's structure and ground state.", "The crystal's relaxation began in space group I4/mmm with 8 atoms in the primitive cell, and didn't keep that symmetry.", "Against the structure on which the magnetic orders were first compared, the lowest one's relaxation strains the crystal by up to 12.9%."]}, "run_times": {"this_property": ["r²SCAN single point with band energies, 8 runs (16 atoms, 360 k-points, spin-polarised): from 30 s (bands at 68 k-points) to 64 s (bands at 160 k-points) on 16 vCPUs (AMD EPYC), summing to 7.4 min.", "BoltzTraP2, band interpolation and Boltzmann transport, 3 runs (16 atoms, 14 bands): from 6 s (68 irreducible k-points) to 13 s (406 irreducible k-points) on 4 vCPUs (AMD EPYC), summing to 27 s.", "Together these used 2.0 vCPU-hours."]}}